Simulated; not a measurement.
{"material": "amorphous Al₆₂La₂₉Si₉ oxide", "family": "amorphous high-κ oxides", "design": {"base": "Al", "second": "Si", "second_percent": 9, "third": "La", "third_percent": 29, "fourth": null, "fourth_percent": 0, "nitrogen": 0}, "nominal_atomic_percent": {"Al": 24.36, "La": 11.39, "O": 60.71, "Si": 3.54}, "method": "One cell of this glass, which learned potentials quenched from the melt and DFT then relaxed. One cell's values scatter about the glass's. Springs kept the hot anions from pairing. So fast a quench leaves more disorder than a real glass has, and the composition may really crystallise or unmix. VASP then calculated the cells in r²SCAN+rVV10 at one k-point, without spin. A cell counts as relaxed if no force is over 0.15 eV/Å. A learned potential proposes how the ions follow a strain or a field, and directions in which it slides are pinned. That can leave one cell's modulus a fifth too high. The moduli are Voigt's averages, an upper bound. Neighbours are counted within 1.32 times the cation's usual distance to its three nearest anions, and their means are over the cations. The mean bond length averages each kind of bond's median. The formation energy is from the elements' crystals and molecules, whose runs had their own cutoff and k-meshes, with no correction. The electrons' responses are plain r²SCAN's. The spectrum is of independent electrons on a finer mesh, with the empty bands raised by HSE06's shift. Tauc's line is fitted where α is 30,000 to 200,000 per cm, and no gap is given where it ends well below the cells' lowest transitions. The index is at 633 nm, from ε∞ in a finite field, with that spectrum's dispersion.", "check_against_measurements": {"summary": "Against measurements on dense films and bulk glasses of oxides and oxynitrides, this method's mean error, and its root-mean-square error in a change, were: density 1% low and 5% (45 cases); Young's modulus 18% low and 21% (29 cases); index 1% high and 3% (34 cases); dielectric constant κ 3% low and 37% (76 cases); Tauc gap 13% low and 23% (31 cases, and 1 with no value). Over amorphous materials of all sorts, they were 1% high and 2% for 50 bond lengths, and 1% high and 13% for 53 coordination numbers. No formation energy or thermal conductivity was compared.", "properties": {"density": {"bar": "met", "least_change_taken_as_resolved": "12%"}, "Young's modulus": {"bar": "missed, with an error in a change of 21% (23% among films), against a bar of 11% and 64% for predicting no change", "least_change_taken_as_resolved": "26%"}, "refractive index": {"bar": "missed, with an error in a change of 4.1% among films, against a bar of 3.5% and 19% for predicting no change", "least_change_taken_as_resolved": "7%"}, "dielectric constant κ": {"bar": "missed, with an error in a change of 37% (45% among films), against a bar of 15% and 90% for predicting no change", "least_change_taken_as_resolved": "57%"}, "Tauc gap": {"bar": "missed, with an error in a change of 23%, against a bar of 9% and 39% for predicting no change", "least_change_taken_as_resolved": "26%"}, "mean bond length": {"bar": "missed, with an error in a change of 2.7% among films, against a bar of 2% and 22% for predicting no change", "least_change_taken_as_resolved": "4%"}, "mean coordination number": {"bar": "missed, with an error in a change of 13% (15% among films), against a bar of 10% and 69% for predicting no change", "least_change_taken_as_resolved": "17%"}}}, "atoms_in_the_cell": {"Al": 24, "La": 12, "O": 60, "Si": 3}, "density_g_per_cm3": 4.241, "youngs_modulus_gpa": 93.172, "mean_coordination": 5.026, "mean_bond_length_angstrom": 2.086, "formation_energy_ev_per_atom": -3.395, "static_dielectric_constant": 13.657, "refractive_index": 1.791, "tauc_gap_ev": 6.062, "bulk_modulus_gpa": 91.722, "shear_modulus_gpa": 35.009, "electronic_dielectric_constant": 3.146, "hse06_gap_between_levels_at_gamma_ev": 5.296, "failures": [], "structure_from_the_learned_potential": {"cubic_cell_side_angstrom": 10.952, "positions_angstrom": {"Al": [[8.318, 6.788, 0.061], [0.778, 8.605, 3.913], [8.35, 9.24, 2.174], [10.399, 5.971, 4.576], [2.694, 4.195, 7.785], [0.087, 8.575, 6.537], [9.002, 3.619, 7.575], [0.571, 3.438, 6.027], [7.283, 10.435, 4.705], [2.423, 10.277, 1.727], [10.612, 2.003, 9.857], [0.142, 6.206, 1.687], [4.849, 4.022, 2.767], [5.816, 9.894, 0.97], [2.614, 4.958, 4.57], [10.307, 8.702, 9.163], [9.793, 4.038, 1.127], [5.809, 7.425, 9.894], [8.69, 10.78, 7.424], [4.431, 10.306, 3.624], [4.234, 1.477, 1.09], [0.817, 0.83, 7.217], [2.728, 1.445, 9.482], [10.168, 0.469, 4.786]], "La": [[4.762, 4.557, 10.293], [1.283, 2.507, 2.242], [5.65, 10.362, 8.312], [3.445, 7.235, 1.851], [8.107, 7.075, 7.272], [0.33, 5.593, 9.269], [7.573, 1.519, 10.907], [4.152, 2.047, 5.305], [2.657, 8.553, 9.439], [4.513, 6.491, 6.616], [8.182, 3.079, 4.2], [6.933, 6.675, 3.462]], "O": [[2.778, 5.785, 8.517], [5.793, 3.467, 4.125], [4.245, 6.908, 10.499], [1.614, 1.964, 6.147], [3.141, 9.332, 0.513], [3.692, 8.757, 7.133], [5.726, 0.234, 4.351], [9.657, 5.737, 0.594], [0.862, 4.836, 4.898], [4.998, 2.997, 1.355], [6.548, 6.663, 5.654], [6.859, 6.101, 10.361], [0.982, 0.207, 1.422], [10.082, 0.696, 6.633], [10.155, 7.168, 5.852], [7.375, 10.147, 6.433], [7.397, 3.305, 6.932], [7.795, 0.165, 8.877], [2.116, 9.082, 2.94], [0.983, 1.284, 8.93], [7.959, 7.659, 1.517], [9.104, 7.646, 9.723], [8.845, 5.381, 4.022], [0.927, 4.035, 7.66], [10.709, 9.727, 4.806], [3.236, 4.246, 6.078], [9.796, 3.393, 6.011], [3.35, 10.365, 5.059], [5.047, 9.136, 2.452], [0.285, 9.571, 10.336], [3.268, 3.007, 8.914], [7.412, 10.483, 1.428], [3.132, 3.724, 3.367], [0.126, 7.077, 3.247], [1.649, 8.232, 5.5], [9.68, 9.295, 7.625], [1.414, 10.128, 7.006], [8.49, 0.704, 4.355], [9.907, 0.757, 10.941], [3.471, 6.413, 4.26], [0.095, 4.538, 2.3], [0.031, 3.307, 0.014], [5.971, 9.037, 10.44], [10.012, 9.542, 1.761], [8.471, 3.105, 1.668], [5.295, 1.837, 7.213], [9.307, 2.553, 8.916], [5.277, 4.56, 7.875], [6.312, 2.886, 9.454], [1.383, 6.629, 0.57], [5.967, 7.728, 8.181], [5.35, 0.493, 0.271], [9.25, 5.26, 8.133], [3.551, 0.537, 2.519], [0.01, 1.752, 3.907], [2.748, 1.772, 0.264], [3.444, 10.907, 8.947], [5.176, 5.584, 2.077], [0.597, 7.811, 8.256], [7.738, 8.991, 3.805]], "Si": [[6.077, 3.132, 7.858], [10.702, 10.46, 0.648], [2.624, 9.409, 6.135]]}}, "structure_relaxed_by_dft": {"cubic_cell_side_angstrom": 10.956, "positions_angstrom": {"Al": [[8.334, 6.797, 0.058], [0.783, 8.613, 3.907], [8.342, 9.241, 2.192], [10.412, 5.97, 4.571], [2.73, 4.221, 7.802], [0.078, 8.582, 6.526], [9.003, 3.628, 7.584], [0.583, 3.447, 6.038], [7.268, 10.428, 4.731], [2.427, 10.284, 1.711], [10.62, 2.005, 9.865], [0.157, 6.213, 1.687], [4.857, 4.002, 2.764], [5.819, 9.894, 0.966], [2.625, 4.954, 4.569], [10.3, 8.716, 9.158], [9.805, 4.05, 1.116], [5.819, 7.422, 9.896], [8.689, 10.78, 7.433], [4.421, 10.294, 3.622], [4.235, 1.464, 1.076], [0.819, 0.831, 7.216], [2.719, 1.459, 9.487], [10.165, 0.458, 4.794]], "La": [[4.799, 4.554, 10.341], [1.264, 2.505, 2.252], [5.641, 10.37, 8.337], [3.455, 7.245, 1.85], [8.104, 7.085, 7.269], [0.337, 5.589, 9.253], [7.581, 1.519, 10.913], [4.153, 2.032, 5.291], [2.657, 8.522, 9.437], [4.503, 6.51, 6.609], [8.215, 3.068, 4.188], [6.931, 6.658, 3.456]], "O": [[2.756, 5.842, 8.49], [5.823, 3.449, 4.107], [4.258, 6.902, 10.507], [1.608, 1.957, 6.125], [3.15, 9.34, 0.496], [3.691, 8.77, 7.13], [5.712, 0.214, 4.368], [9.683, 5.753, 0.582], [0.873, 4.837, 4.899], [4.999, 2.983, 1.347], [6.541, 6.68, 5.648], [6.875, 6.098, 10.361], [0.979, 0.202, 1.427], [10.083, 0.69, 6.642], [10.162, 7.16, 5.854], [7.359, 10.142, 6.461], [7.392, 3.35, 6.949], [7.802, 0.164, 8.894], [2.124, 9.093, 2.934], [0.981, 1.293, 8.926], [7.956, 7.661, 1.519], [9.085, 7.67, 9.719], [8.85, 5.389, 4.011], [0.956, 4.032, 7.667], [10.713, 9.722, 4.815], [3.243, 4.252, 6.083], [9.807, 3.398, 6.022], [3.334, 10.376, 5.052], [5.05, 9.132, 2.445], [0.277, 9.552, 10.354], [3.257, 3.043, 8.965], [7.408, 10.488, 1.442], [3.146, 3.713, 3.371], [0.14, 7.078, 3.25], [1.653, 8.231, 5.495], [9.675, 9.292, 7.611], [1.397, 10.126, 7.005], [8.478, 0.693, 4.404], [9.911, 0.753, 10.941], [3.486, 6.41, 4.25], [0.092, 4.549, 2.302], [0.048, 3.302, 0.024], [5.985, 9.031, 10.443], [10.003, 9.548, 1.781], [8.479, 3.116, 1.655], [5.288, 1.858, 7.203], [9.313, 2.571, 8.932], [5.235, 4.571, 7.896], [6.312, 2.889, 9.457], [1.431, 6.611, 0.59], [5.952, 7.724, 8.182], [5.353, 0.484, 0.246], [9.261, 5.275, 8.133], [3.565, 0.527, 2.51], [10.916, 1.739, 3.875], [2.738, 1.75, 0.273], [3.444, 10.936, 8.921], [5.177, 5.566, 2.062], [0.588, 7.816, 8.261], [7.726, 8.986, 3.823]], "Si": [[6.064, 3.152, 7.86], [10.699, 10.457, 0.656], [2.614, 9.42, 6.135]]}}, "run_times": ["melt and quench on the learned potential PET-MAD-S 1.6 (with VASP's single points, to correct its pressure), 6 runs (99 to 102 atoms): 2,746 to 3,634 s each on 4 vCPUs (Intel Xeon).", "r²SCAN+rVV10 relaxation in VASP, 6 runs (99 to 102 atoms): 282 to 588 s each on 16 vCPUs (AMD EPYC, Intel Xeon).", "r²SCAN response to a field in VASP, 4 runs (99 to 102 atoms): 1,037 to 2,298 s each on 16 vCPUs (AMD EPYC, Intel Xeon).", "r²SCAN+rVV10 force constants in VASP, 4 runs (99 to 102 atoms): 619 to 1,328 s each on 16 vCPUs (AMD EPYC).", "r²SCAN+rVV10 elastic constants in VASP, 6 runs (99 to 102 atoms): 904 to 1,591 s each on 16 vCPUs (Intel Xeon).", "HSE06 levels in VASP, 4 runs (99 to 102 atoms): 172 to 299 s each on 16 vCPUs (AMD EPYC, Intel Xeon).", "r²SCAN optical spectrum in VASP, 4 runs (99 to 102 atoms): 568 to 1,192 s each on 16 vCPUs (AMD EPYC, Intel Xeon)."]}